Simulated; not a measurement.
{"formula": "YSc3Mg3", "space_group": "P6_3/m", "property": "relaxed structure and formation energy", "method": {"name": "r²SCAN", "program": "dft", "known_error": "On alloys and other crystals with few anions or none in our tests, it missed measured formation enthalpies by 0.05 eV per atom and volumes by 1.5% on average. Its competing phases and elements may have used any of our builds. Put on one zero, their energies agreed within 0.13 meV per atom in nine of ten, but about one magnetic run in fifty ended in another state."}, "notes": ["A learned potential took the relaxation's first steps, and DFT finished it. No distortion of lower symmetry was looked for, except any that an order of spins or orbitals brings, so the crystal may be unstable against one.", "The hull is built from a list of measured and predicted phases of these elements, in the same method. Most of those were relaxed by a learned potential and then loosely by DFT, which in a few left the potential's cell as it was.", "In our tests the cohesive energies of 22 transition metals missed by 0.4 eV per atom on average, and a compound carries its elements' errors in proportion.", "The states at the Fermi level are averaged over about 0.1 eV.", "The formation energy is relative to hcp Y (ferromagnetic in r²SCAN, unlike the real metal; the moments lower that metal by about 40 meV per Y atom), hcp Sc (ferromagnetic in r²SCAN, unlike the real metal; the moments lower that metal by about 40 meV per Sc atom) and hcp Mg.", "Our list of phases has no other structure of this formula, so none was compared.", "r²SCAN can give a metal moments that are too large, or that the real one lacks, and can choose the wrong order."], "caution": "Some of these results are doubtful; see the notes after them.", "values": {"formation_energy_eV_per_atom": 0.005, "energy_above_hull_meV_per_atom": 64, "cohesive_energy_eV_per_atom": 3.04, "band_gap_eV": 0.0, "states_at_fermi_level_per_eV_per_atom": 0.84, "unenhanced_sommerfeld_coefficient_mJ_per_K2_per_mol_of_atoms": 1.97, "density_g_per_cm3": 2.8, "volume_Å3_per_atom": 25.17, "magnetic_order": "antiferromagnetic", "kind_of_order_is_decided_in_this_method": false, "net_moment_μB_per_formula_unit": 0.0, "dimensions_of_bonding": 3, "is_polar": false, "nearest_neighbours_Å": {"Sc–Mg": 3.16, "Y–Mg": 3.27}, "neighbours": {"Y": "9 Mg (3 at 3.27 and 6 at 3.30 Å) and 3 Sc at 3.42 Å [anticuboctahedron]", "Sc": "5 Mg (1 at 3.16, 3 at 3.27 and 1 at 3.43 Å), 6 Sc (4 at 3.25 and 2 at 3.27 Å) and 1 Y at 3.42 Å [anticuboctahedron]", "Mg": "5 Sc (1 at 3.16, 3 at 3.27 and 1 at 3.43 Å), 4 Mg (2 at 3.23 and 2 at 3.41 Å) and 3 Y (1 at 3.27 and 2 at 3.30 Å) [anticuboctahedron]"}, "lowest_mixture_of_other_formulas": [{"formula": "YMg2", "space_group": "P6_3/mmc", "share_of_atoms": 0.429, "formation_energy_eV_per_atom": -0.108, "structure_is_from": "the Materials Project"}, {"formula": "Sc4Mg3", "space_group": "I4/mmm", "share_of_atoms": 0.333, "formation_energy_eV_per_atom": -0.036, "structure_is_from": "Alexandria"}, {"formula": "Sc", "share_of_atoms": 0.238}], "energy_above_that_mixture_meV_per_atom": 64}, "structure": {"cell": {"a": 8.77, "c": 5.29}, "sites": [["Y", "2c", "1/3", "2/3", 0.25], ["Sc", "6h", 0.0262, 0.2273, 0.25], ["Mg", "6h", 0.471, 0.3827, 0.25]], "relaxed_in": "r²SCAN", "before_relaxation": {"source": "a calculated one from the Alexandria database", "space_group": "P6_3/m", "cell": {"a": 8.758, "c": 5.274}, "sites": [["Y", "2c", "1/3", "2/3", 0.25], ["Sc", "6h", 0.03, 0.2276, 0.25], ["Mg", "6h", 0.4688, 0.3806, 0.25]]}}, "notes_on_the_results": {"notes": ["The magnetic order is undecided, since the lowest states are too close to rank with confidence.", "In its magnetic order, a distortion shifts atoms by up to 0.02 Å, which is averaged out in the structure that is given."]}, "run_times": {"relaxation_and_ground_state": ["The learned potential PET-MAD, first guess at the structure, which DFT may not use (14 atoms): 13 s on 4 vCPUs (AMD EPYC).", "r²SCAN single point, 2 runs (14 atoms): 15 s (200 k-points, light settings) and 22 s (45 k-points, spin-polarised) on 4 vCPUs (AMD EPYC).", "r²SCAN single point, 10 runs (spin-polarised): from 11 s to 72 s (both of those: 14 atoms, 200 k-points, light settings) on 16 vCPUs (AMD EPYC), summing to 4.6 min.", "r²SCAN relaxation, 2 runs (spin-polarised, 5 steps): 19 s (14 atoms, 175 k-points) and 61 s (28 atoms, 100 k-points) on 16 vCPUs (AMD EPYC).", "r²SCAN single point (14 atoms, 200 k-points, spin-polarised, light settings): 80 s on 16 vCPUs (AMD EPYC).", "r²SCAN single point with band energies (28 atoms, 180 k-points, bands at 88 k-points, spin-polarised): 2.4 min on 16 vCPUs (AMD EPYC).", "Together these used 2.7 vCPU-hours."]}}